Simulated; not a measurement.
{"material": "amorphous Al₂O₃", "defect": "Re in place of Al", "method": "These results are calculated by density functional theory, in the hybrid HSE06 unless a key names another functional. The film is modelled by 6 periodic cells, with no surface, which were chosen from 8 for a low energy and a wide gap. First the learned potential PET-MAD-S 1.6 quenched them from the melt at about 60 K/ps, with springs to keep hot anions from pairing. r²SCAN then aged each by keeping whichever of over 100 local disturbances lowered it, and r²SCAN+rVV10 relaxed it to zero stress. Plain r²SCAN then relaxed its atoms once more. Each site is a random Al atom of a cell. The film only relaxes about the defect, and isn't melted or annealed with it, so an impurity that was there during growth may be bonded otherwise. Our plane-wave PAW DFT code relaxed each charge at fixed volume and spin, first in r²SCAN (500 eV) from distorted starts and from the neighbouring charges' structures, and then in HSE06 (450 eV) from the best of those, at the k-point (¼, ¼, ¼), with Γ too for the band edges. Spin–orbit coupling and zero-point motion are left out. Charged cells have Kumagai and Oba's correction, and vertical levels that of Gake et al., both in our own code, with the film's dielectric constants from perturbation theory in r²SCAN, at Γ in one to three of its cells.", "known_error": "In our tests, mostly on vacancies, H and main-group guests in oxides and nitrides, a site's thermodynamic level in HSE06 moved by 0.05 eV in VASP at the same structures (root mean square), by 0.2 in a cell four times as large, and by 0.2 with 60% more starts, which moved a mean of six sites by 0.1. Most hardly moved, and a few by 1 eV or more. Those starts moved HSE06's vertical levels by 0.4 eV, and formation energies in both HSE06 and r²SCAN by 0.2, apart from two sites in Si₃N₄. Where we compared them, HSE06's gaps of such cells lay from about 1.5 eV under measured ones (SiO₂ and AlN) to about 1 over (Nb₂O₅), so whether a level near an edge is in a real film's gap isn't settled.", "check_against_measurements": "In HSE06, eleven vertical levels in amorphous oxides were 0.9 eV from measured absorption, photoemission and detrapping energies (root mean square), which misses our bar of 0.6, though an absorption also has the attraction that these leave out. The error in a change was 1.2 eV, against 2.1 for predicting none. HSE06's thermodynamic levels in two silicate glasses failed against redox potentials in melts: under 80% of pairs were in order, and changes were worse than predicting none. A melt compensates each charge and these cells don't, and the errors follow the defect's charge, by about 1 eV for each unit.", "definitions": "A level is the Fermi level at which two relaxed charges are equal in energy, whatever barrier lies between them. A vertical level keeps the atoms of its first charge, and has no attraction between electron and hole. Each method's edges are its own highest filled and lowest empty levels of the same cell with nothing added. They can be tail states, and they and the film's own traps can lie on the miscoordinated atoms that a fast quench leaves. U is the level at which a charge gains an electron less that at which it loses one. It is given only at sites where every carrier is on or beside the defect, and the spin on the Re changes in both steps with no bond between anions made or broken, so its mean needn't be the difference of the mean levels. A carrier counts as spread if under about half of it lies in a sphere of 15 atoms' volume. So small a cell can't hold a shallow, hydrogen-like state. A state with no unpaired electron is spin-restricted. Each method has its own state of each charge, which is the lowest that it found, except that one with a spread carrier has to be 0.7 eV lower to count, and one with a carrier trapped elsewhere 0.5 eV. Charges that weren't tried can be lower, as the film itself can trap further carriers. A bond is any contact within 0.45 Å of the covalent radii's sum that no third atom bridges at over 80°. Formation energies have the Fermi level at the method's own valence edge, and exchange atoms with hcp Re and fcc Al. They leave out what the glass itself gained, where undoing the defect shows a gain. If the Re held all the change, its formal valence would be the charge plus 3. An atom's spin or share is that in its Voronoi cell.", "charges_tried": ["+3", "+2", "+1", "0", "−1"], "charges_left_out_as_too_large_for_the_cell": ["+4"], "site": "3 of 6", "place_angstrom": [9.77, 3.57, 4.16], "bonds_of_the_Al_that_was_there_in_r2scan": "O at 1.77, O at 1.82, O at 1.83, O at 1.85 Å", "the_host_cells_atoms_by_number_of_bonds_in_r2scan": {"Al": {"4": 24, "5": 19, "6": 1}, "O": {"2": 4, "3": 59, "4": 3}}, "structure_before_relaxing_made_from_the_r2scan_host": {"lattice_angstrom": [[10.36, -0.039, 0.271], [-0.034, 10.699, -0.003], [0.277, 0.0, 10.578]], "positions_angstrom": {"Al1": [6.64, 3.49, 2.89], "Al2": [4.87, 0.6, 7.61], "Al3": [2.27, 4.06, 1.76], "Al4": [3.29, 3.56, 9.6], "Al5": [0.26, 8.84, 6.88], "Al6": [3.86, 2.22, 3.16], "Al7": [3.17, 7.87, 3.93], "Al8": [5.97, -0.2, 2.23], "Al9": [10.06, 8.43, 10.14], "Al10": [8.07, 2.17, 9.55], "Al11": [4.71, -0.04, 4.65], "Al12": [8.14, 10.13, 8.16], "Al13": [0.46, 6.26, 5.13], "Al14": [3.46, 5.35, 4.43], "Al15": [5.37, 5.02, 0.51], "Al16": [1.55, 4.8, 7.58], "Al17": [7.13, 4.72, 5.48], "Al18": [10.1, 0.79, 10.67], "Al19": [1.89, 7.46, 0.78], "Al20": [8.29, 7.27, 4.02], "Al21": [7.85, 9.95, 4.78], "Al22": [5.95, 6.98, 3.01], "Al23": [2.87, 0.37, 9.79], "Al24": [0.23, 5.87, 2.11], "Al25": [1.54, 1.74, 7.71], "Al26": [4.91, 2.13, 0.48], "Al27": [2.73, 7.64, 8.69], "Al28": [7.89, 6.03, 0.9], "Al29": [6.01, 8.45, 6.64], "Al30": [8.56, 1.35, 2.71], "Al31": [2.48, 9.98, 6.29], "Al32": [5.62, 10.11, 9.77], "Al33": [0.95, 1.42, 2.79], "Al34": [4.57, 7.96, 0.97], "Al35": [2.71, 10.08, 2.18], "Al36": [9.54, 3.67, 7.27], "Al37": [4.51, 5.61, 7.4], "Al38": [10.14, 9.27, 2.44], "Al39": [4.81, 3.06, 5.75], "Al40": [7.15, 7.49, 9.43], "Al41": [9.93, 0.85, 5.75], "Al42": [10.46, 4.06, 10.46], "Al43": [6.22, 3.58, 8.28], "O44": [9.73, 6.1, 3.99], "O45": [8.01, 3.18, 8.09], "O46": [0.76, 10.31, 5.93], "O47": [9.71, 9.16, 8.56], "O48": [5.12, 10.07, 6.33], "O49": [7.03, 6.0, 4.34], "O50": [5.39, 2.39, 2.24], "O51": [5.5, 8.72, 2.36], "O52": [8.98, 8.91, 3.73], "O53": [2.1, 6.56, 4.51], "O54": [1.24, 0.91, 9.28], "O55": [1.8, 3.81, 10.6], "O56": [6.08, 3.57, 4.6], "O57": [1.96, 5.85, 1.54], "O58": [8.75, 4.0, 5.64], "O59": [3.99, 3.88, 0.65], "O60": [2.33, 10.07, 0.54], "O61": [8.89, 0.64, 4.27], "O62": [9.52, 5.29, 1.0], "O63": [4.83, 7.33, 7.3], "O64": [8.72, 0.54, 9.47], "O65": [9.81, 9.76, 0.74], "O66": [3.24, 9.4, 4.8], "O67": [7.5, 0.5, 1.72], "O68": [6.82, 5.84, 10.0], "O69": [4.52, 6.76, 4.11], "O70": [0.61, 4.18, 2.72], "O71": [6.48, 0.24, 8.48], "O72": [6.27, 4.9, 6.99], "O73": [6.35, -0.06, 4.04], "O74": [3.4, 4.04, 3.31], "O75": [10.36, 2.04, 7.15], "O76": [5.26, 6.37, 12.15], "O77": [8.5, 10.51, 6.46], "O78": [2.94, 0.8, 7.09], "O79": [3.82, 1.87, 9.85], "O80": [7.62, 7.09, 2.31], "O81": [2.41, 2.12, 2.14], "O82": [4.13, 1.72, 4.85], "O83": [1.13, 10.33, 2.92], "O84": [2.72, 6.01, 7.96], "O85": [10.08, 7.45, 6.29], "O86": [6.79, 4.61, 1.56], "O87": [3.88, 4.59, 5.97], "O88": [6.04, 8.53, 10.32], "O89": [5.19, 0.34, 0.63], "O90": [4.09, 0.24, 2.92], "O91": [7.08, 8.35, 5.21], "O92": [0.41, 2.14, 4.32], "O93": [2.04, 8.68, 7.39], "O94": [2.98, 8.29, 2.2], "O95": [10.09, 1.34, 1.84], "O96": [8.33, 3.04, 3.17], "O97": [6.45, 2.78, 9.97], "O98": [4.09, 10.17, 8.88], "O99": [7.21, 8.49, 7.98], "O100": [10.36, 4.52, 8.72], "O101": [8.67, 7.4, 10.3], "O102": [3.35, 7.56, -0.3], "O103": [0.7, 4.76, 6.04], "O104": [5.34, 2.32, 7.24], "O105": [2.33, 3.29, 8.04], "O106": [1.25, 7.65, 9.76], "O107": [4.68, 4.48, 8.83], "O108": [9.48, 2.62, 10.47], "O109": [10.73, 7.66, 2.03], "Re110": [9.77, 3.57, 4.16]}}, "gap_in_hse06_ev": 5.53, "gap_in_r2scan_ev": 4.41, "levels": [{"charges": "+3/+2", "above_valence_edge_in_hse06_ev": 0.1, "below_conduction_edge_in_hse06_ev": 5.42, "above_valence_edge_in_r2scan_ev": -0.48}, {"charges": "+2/+1", "above_valence_edge_in_hse06_ev": 1.37, "below_conduction_edge_in_hse06_ev": 4.16, "above_valence_edge_in_r2scan_ev": 0.64}, {"charges": "+1/0", "above_valence_edge_in_hse06_ev": 3.45, "below_conduction_edge_in_hse06_ev": 2.07, "above_valence_edge_in_r2scan_ev": 2.67}, {"charges": "0/−1", "above_valence_edge_in_hse06_ev": 4.83, "below_conduction_edge_in_hse06_ev": 0.7, "above_valence_edge_in_r2scan_ev": 3.9}], "vertical_levels": [{"from_charge": "+3", "to_charge": "+2", "above_valence_edge_in_hse06_ev": 1.55, "below_conduction_edge_in_hse06_ev": 3.97}, {"from_charge": "+2", "to_charge": "+3", "above_valence_edge_in_hse06_ev": -0.88, "below_conduction_edge_in_hse06_ev": 6.4, "notes_on_hse06": ["Here it lies within the valence band."]}, {"from_charge": "+2", "to_charge": "+1", "above_valence_edge_in_hse06_ev": 2.86, "below_conduction_edge_in_hse06_ev": 2.67}, {"from_charge": "+1", "to_charge": "+2", "above_valence_edge_in_hse06_ev": 0.08, "below_conduction_edge_in_hse06_ev": 5.44}, {"from_charge": "+1", "to_charge": "0", "above_valence_edge_in_hse06_ev": 4.63, "below_conduction_edge_in_hse06_ev": 0.9}, {"from_charge": "0", "to_charge": "+1", "above_valence_edge_in_hse06_ev": 2.25, "below_conduction_edge_in_hse06_ev": 3.27}, {"from_charge": "0", "to_charge": "−1", "above_valence_edge_in_hse06_ev": 6.23, "below_conduction_edge_in_hse06_ev": -0.71, "notes_on_hse06": ["Here it lies within the conduction band."]}, {"from_charge": "−1", "to_charge": "0", "above_valence_edge_in_hse06_ev": 2.87, "below_conduction_edge_in_hse06_ev": 2.66}], "u_by_charge_in_hse06_ev": {"+2": 1.27, "+1": 2.08, "0": 1.38}, "states_in_hse06": [{"charge": "+3", "unpaired_electrons": 1, "carriers": "on or beside the defect", "lowest_of_the_charges_tried_at_fermi_levels": "below 0.10 eV", "formation_energy_in_r2scan_ev": 4.13, "correction_included_in_hse06_ev": 2.73, "bonds_of_the_added_Re": "O at 1.75, O at 1.81, O at 1.93, O at 1.95, O at 2.05, O at 2.22 Å", "atoms_with_most_spin": [{"atom": "Re110", "spin": 0.69}, {"atom": "O92", "spin": 0.16, "from_the_added_atom_angstrom": 1.8, "bonds": "Re at 1.81, Al at 1.86 Å"}], "other_minima": [{"uncorrected_energy_over_this_in_hse06_ev": 0.06, "unpaired_electrons": 3, "carriers": "some trapped elsewhere in the film"}], "unpaired_electrons_tried_in_either_method": [1, 3], "starts": {"HSE06": 2, "r²SCAN": 17}, "largest_force_ev_per_angstrom": 0.015, "relaxed_positions_of_atoms_that_moved_over_0.15_angstrom": {"Al3": [2.47, 4.15, 1.59], "Al7": [3.32, 7.92, 3.89], "Al10": [7.93, 2.06, 9.66], "Al13": [0.6, 6.42, 5.04], "Al16": [1.55, 4.7, 7.33], "Al24": [0.22, 6.0, 1.97], "Al33": [1.0, 1.4, 2.65], "Al36": [9.35, 3.43, 7.49], "Al41": [9.85, 0.66, 5.9], "O45": [7.84, 2.98, 8.12], "O53": [2.21, 6.66, 4.45], "O58": [8.75, 4.08, 5.83], "O67": [7.44, 0.78, 1.81], "O84": [2.62, 5.97, 7.84], "O92": [0.51, 2.28, 4.21], "O96": [8.47, 3.15, 3.41], "O100": [10.36, 4.49, 8.51], "O103": [0.84, 4.69, 5.58], "O108": [9.48, 2.64, 10.32], "Re110": [10.01, 3.83, 4.4]}}, {"charge": "+2", "unpaired_electrons": 2, "carriers": "on or beside the defect", "lowest_of_the_charges_tried_at_fermi_levels": "above 0.10 eV and below 1.37 eV", "formation_energy_in_r2scan_ev": 3.65, "correction_included_in_hse06_ev": 1.34, "bonds_of_the_added_Re": "O at 1.81, O at 1.89, O at 1.97, O at 2.01, O at 2.06, O at 2.16 Å", "atoms_with_most_spin": [{"atom": "Re110", "spin": 1.47}, {"atom": "O92", "spin": 0.15, "from_the_added_atom_angstrom": 2.0, "bonds": "Al at 1.80, Re at 1.97, Al at 2.04 Å"}], "unpaired_electrons_tried_in_either_method": [0, 2, 4], "starts": {"HSE06": 1, "r²SCAN": 14}, "largest_force_ev_per_angstrom": 0.019, "relaxed_positions_of_atoms_that_moved_over_0.15_angstrom": {"Al1": [6.67, 3.16, 2.76], "Al3": [2.39, 4.15, 1.6], "Al6": [3.74, 2.33, 3.21], "Al7": [3.32, 7.95, 3.88], "Al8": [5.89, -0.07, 2.31], "Al10": [7.91, 2.1, 9.72], "Al13": [0.6, 6.47, 5.06], "Al16": [1.52, 4.72, 7.35], "Al24": [0.25, 5.96, 1.98], "Al30": [8.7, 1.55, 2.9], "Al36": [9.32, 3.45, 7.49], "O45": [7.83, 2.98, 8.19], "O50": [5.11, 2.55, 2.19], "O53": [2.19, 6.7, 4.44], "O56": [6.18, 3.44, 4.53], "O58": [8.74, 4.07, 5.92], "O59": [3.92, 3.99, 0.55], "O64": [8.59, 0.48, 9.67], "O67": [7.21, 1.41, 2.13], "O72": [6.18, 4.73, 6.91], "O84": [2.62, 5.98, 7.83], "O86": [6.87, 4.49, 1.61], "O96": [8.58, 3.26, 3.43], "O97": [6.32, 2.84, 10.05], "O100": [10.33, 4.5, 8.54], "O103": [0.86, 4.77, 5.63], "Re110": [10.06, 3.92, 4.4]}}, {"charge": "+1", "unpaired_electrons": 3, "carriers": "on or beside the defect", "lowest_of_the_charges_tried_at_fermi_levels": "above 1.37 eV and below 3.45 eV", "formation_energy_in_r2scan_ev": 4.28, "correction_included_in_hse06_ev": 0.44, "bonds_of_the_added_Re": "O at 1.93, O at 1.98, O at 2.03, O at 2.07, O at 2.15, O at 2.18 Å", "atoms_with_most_spin": [{"atom": "Re110", "spin": 2.25}, {"atom": "O70", "spin": 0.18, "from_the_added_atom_angstrom": 1.9, "bonds": "Al at 1.88, Al at 1.88, Re at 1.93 Å"}, {"atom": "O92", "spin": 0.15, "from_the_added_atom_angstrom": 2.0, "bonds": "Al at 1.79, Al at 1.95, Re at 1.98 Å"}, {"atom": "O58", "spin": 0.12, "from_the_added_atom_angstrom": 2.0, "bonds": "Al at 1.78, Al at 1.78, Re at 2.03 Å"}], "unpaired_electrons_tried_in_either_method": [1, 3], "starts": {"HSE06": 1, "r²SCAN": 10}, "largest_force_ev_per_angstrom": 0.014, "relaxed_positions_of_atoms_that_moved_over_0.15_angstrom": {"Al7": [3.3, 7.93, 3.87], "Al10": [7.91, 2.04, 9.72], "Al13": [0.59, 6.4, 5.04], "Al16": [1.52, 4.71, 7.36], "Al36": [9.32, 3.44, 7.51], "O45": [7.83, 2.98, 8.22], "O53": [2.19, 6.67, 4.43], "O58": [8.69, 4.07, 5.97], "O67": [7.46, 0.71, 1.74], "O70": [0.7, 4.13, 2.57], "O96": [8.41, 3.13, 3.29], "O97": [6.35, 2.84, 10.09], "O100": [10.34, 4.47, 8.57], "O103": [0.88, 4.75, 5.66], "Re110": [9.98, 3.85, 4.42]}}, {"charge": "0", "unpaired_electrons": 2, "carriers": "on or beside the defect", "lowest_of_the_charges_tried_at_fermi_levels": "above 3.45 eV and below 4.83 eV", "formation_energy_in_r2scan_ev": 6.95, "bonds_of_the_added_Re": "O at 1.96, O at 2.04, O at 2.10, O at 2.17, O at 2.21, O at 2.28 Å", "atoms_with_most_spin": [{"atom": "Re110", "spin": 1.53}, {"atom": "O70", "spin": 0.16, "from_the_added_atom_angstrom": 2.0, "bonds": "Al at 1.85, Al at 1.87, Re at 1.96 Å"}, {"atom": "O58", "spin": 0.12, "from_the_added_atom_angstrom": 2.0, "bonds": "Al at 1.76, Al at 1.77, Re at 2.04 Å"}], "other_minima": [{"uncorrected_energy_over_this_in_hse06_ev": 0.44, "unpaired_electrons": 4}], "unpaired_electrons_tried_in_either_method": [0, 2, 4], "starts": {"HSE06": 2, "r²SCAN": 16}, "largest_force_ev_per_angstrom": 0.016, "relaxed_positions_of_atoms_that_moved_over_0.15_angstrom": {"Al10": [7.93, 2.05, 9.69], "Al16": [1.54, 4.72, 7.42], "Al36": [9.35, 3.48, 7.47], "O45": [7.86, 3.01, 8.21], "O58": [8.67, 4.15, 5.99], "O70": [0.71, 4.11, 2.57], "O92": [0.61, 2.04, 4.38], "O103": [0.91, 4.72, 5.77], "Re110": [9.99, 3.84, 4.45]}}, {"charge": "−1", "unpaired_electrons": 1, "carriers": "on or beside the defect", "lowest_of_the_charges_tried_at_fermi_levels": "above 4.83 eV", "formation_energy_in_r2scan_ev": 10.85, "correction_included_in_hse06_ev": 0.0, "bonds_of_the_added_Re": "O at 2.06, O at 2.13, O at 2.13, O at 2.22, O at 2.24, O at 2.37 Å", "atoms_with_most_spin": [{"atom": "Re110", "spin": 0.83}], "other_minima": [{"uncorrected_energy_over_this_in_hse06_ev": 0.16, "unpaired_electrons": 3}, {"uncorrected_energy_over_this_in_hse06_ev": 0.72, "unpaired_electrons": 5}], "unpaired_electrons_tried_in_either_method": [1, 3, 5], "starts": {"HSE06": 3, "r²SCAN": 14}, "largest_force_ev_per_angstrom": 0.03, "relaxed_positions_of_atoms_that_moved_over_0.15_angstrom": {"Al3": [2.34, 4.16, 1.61], "Al16": [1.55, 4.74, 7.43], "Al27": [2.61, 7.55, 8.75], "Al33": [1.0, 1.68, 2.69], "Al35": [2.71, 10.36, 2.1], "Al36": [9.41, 3.58, 7.37], "O44": [9.61, 6.21, 4.01], "O55": [1.84, 3.94, 10.45], "O58": [8.73, 4.27, 5.89], "O70": [0.87, 3.49, 2.38], "O81": [2.66, 1.67, 2.02], "O85": [10.21, 7.37, 6.4], "O90": [4.23, 0.13, 2.98], "O92": [0.67, 2.06, 4.39], "O103": [0.89, 4.7, 5.81], "Re110": [10.12, 3.92, 4.32]}}]}